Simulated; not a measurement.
{"series": "A molecule breaks one of a surface atom's bonds (the etchant: X₂; the proton's relay: none; the surface: Si(110), with one H on each top Si atom; the site: 1; the bond: to *SiH (a chain bond); the atom's end groups: X₂; the atom's bonds to the solid: 2; the earlier steps: 1 × HX)", "what_changes": "the halogen X", "about": "These values are gathered from the members' own records, and the series may have further members that aren't given here. A pair of members is compared in the methods that have both. The methods disagree on it if two put it in opposite orders, each by more than any stated margin, and it's otherwise too close to tell if one is within that margin. Signs are counted likewise. A percentage is null where the mean size is within the margin. Agreement between methods doesn't show that they're right.", "quantities": [{"quantity": "the reaction energy, in eV", "methods_and_checks": [{"for": ["F"], "about": "Plane-wave PAW DFT on slabs in VASP 6.6.1, with no zero-point terms. A learned potential proposed the structures, r²SCAN+rVV10 converged them, and any other method is a single point on those. Where 17 saddles from the same search were set against experiments, mostly for small molecules on silicon and metals, r²SCAN+rVV10's energy from the gas was off by 0.38 eV on average (70% of their mean size), and too low in 16. Against seven measured activation energies of eliminations from silanes, halodisilanes and germanes in the gas, r²SCAN+rVV10 with zero-point terms was off by 0.18 eV on average (8%), and missed our mark on the changes between like reactions (0.28 eV off, or about 100% of their mean size). On those molecules ωB97M-V (7%) and CCSD(T) (5%) met our marks. The highest step of one atom's removal didn't predict the measured activation energies of eight whole etches of Si and SiO₂, and missed our mark. Three of those, all by halogens or their atoms, had a stage for which no path to a stable product was found, and the other five were off by 0.8 eV on average (about 80%). These checks, and any counts of repeated searches, are from calculations in our DFT code, another code. The quickest 26 of 28 steps that were searched afresh in both codes had the same sort of outcome, though in one a search found only a part of the path. Their r²SCAN+rVV10 barriers and other energies differed by a mean 0.018 eV (under 2%), and by at most 0.05 eV but for two reaction energies (0.13 and 0.28 eV), whose searches probably found different products. The other 2 weren't compared. RPBE has no dispersion term, so can put a state that dispersion binds, as it does a large adsorbed molecule, far too high. The methods' agreement is therefore also counted without it. A value “on a cluster” is a hybrid's on the slab, corrected to the named method on a cluster that is cut from it, and so isn't independent of that hybrid's."}, {"for": ["Br", "I"], "about": "Plane-wave PAW DFT on slabs in VASP 6.6.1, with no zero-point terms. A learned potential proposed the structures, r²SCAN+rVV10 converged them, and any other method is a single point on those. Where 17 saddles from the same search were set against experiments, mostly for small molecules on silicon and metals, r²SCAN+rVV10's energy from the gas was off by 0.38 eV on average (70% of their mean size), and too low in 16. Against seven measured activation energies of eliminations from silanes, halodisilanes and germanes in the gas, r²SCAN+rVV10 with zero-point terms was off by 0.18 eV on average (8%), and missed our mark on the changes between like reactions (0.28 eV off, or about 100% of their mean size). On those molecules ωB97M-V (7%) and CCSD(T) (5%) met our marks. The highest step of one atom's removal didn't predict the measured activation energies of eight whole etches of Si and SiO₂, and missed our mark. Three of those, all by halogens or their atoms, had a stage for which no path to a stable product was found, and the other five were off by 0.8 eV on average (about 80%). These checks, and any counts of repeated searches, are from calculations in our DFT code, another code. The quickest 26 of 28 steps that were searched afresh in both codes had the same sort of outcome, though in one a search found only a part of the path. Their r²SCAN+rVV10 barriers and other energies differed by a mean 0.018 eV (under 2%), and by at most 0.05 eV but for two reaction energies (0.13 and 0.28 eV), whose searches probably found different products. The other 2 weren't compared. RPBE has no dispersion term, so can put a state that dispersion binds, as it does a large adsorbed molecule, far too high. The methods' agreement is therefore also counted without it."}], "members": [{"member": "F", "note": "Its own record lists a doubt. A search for the etchant's first reaction there has a record of its own. Earlier steps pressed their atoms into a tight place, and the value includes the relief of any strain there.", "r²SCAN+rVV10": -7.61, "CCSD(T) on a cluster": -7.66, "HSE06-D3(BJ)": -7.34, "rev-vdW-DF2": -7.11, "RPBE": -6.36, "ωB97M-V on a cluster": -7.67}, {"member": "Br", "note": "Its own record lists a doubt. A search for the etchant's first reaction there has a record of its own. Earlier steps pressed their atoms into a tight place, and the value includes the relief of any strain there. In its product one of the etchant's halogens bridges two atoms.", "r²SCAN+rVV10": -0.19, "HSE06-D3(BJ)": -0.24, "rev-vdW-DF2": -0.15, "RPBE": 0.86}, {"member": "I", "note": "Other bonds changed too, so its value isn't this step's. A search for the etchant's first reaction there has a record of its own. Earlier steps pressed their atoms into a tight place, and the value includes the relief of any strain there."}], "agreement": {"margin": 0.03, "all methods but CCSD(T) on a cluster and RPBE and ωB97M-V on a cluster": {"on_each_member's_sign": {"agree": 2, "disagree": 0}, "on_each_pair's_order": {"agree": 1, "disagree": 0}}, "all methods": {"on_each_member's_sign": {"agree": 1, "disagree": 1}, "on_each_pair's_order": {"agree": 1, "disagree": 0}}, "HSE06-D3(BJ) against r²SCAN+rVV10": {"on_each_member's_sign": {"agree": 2, "disagree": 0}, "on_each_pair's_order": {"agree": 1, "disagree": 0}, "mean_difference": 0.11, "mean_absolute_difference_as_percent_of_the_mean_size": 4.1, "mean_absolute_difference_in_changes_between_members_as_percent_of_their_mean_size": 4.3}, "rev-vdW-DF2 against r²SCAN+rVV10": {"on_each_member's_sign": {"agree": 2, "disagree": 0}, "on_each_pair's_order": {"agree": 1, "disagree": 0}, "mean_difference": 0.27, "mean_absolute_difference_as_percent_of_the_mean_size": 6.9, "mean_absolute_difference_in_changes_between_members_as_percent_of_their_mean_size": 6.2}, "RPBE against r²SCAN+rVV10": {"on_each_member's_sign": {"agree": 1, "disagree": 1}, "on_each_pair's_order": {"agree": 1, "disagree": 0}, "mean_difference": 1.15, "mean_absolute_difference_as_percent_of_the_mean_size": 29.5, "mean_absolute_difference_in_changes_between_members_as_percent_of_their_mean_size": 2.7}}}]}